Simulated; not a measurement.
{"formula": "ZnCoO3", "space_group": "P-1", "property": "magnetic ordering temperature, exchange couplings and magnons", "method": {"name": "r²SCAN+U (U = 2.3 eV on Co) fit to collinear orders' energies, with a classical Monte Carlo", "program": "The DFT code and UppASD 6.0.2", "known_error": "On oxides and fluorides with a U it was mostly too low, and came within a quarter of the measured ordering temperature for 7 of 9 in our first test but only 1 of 11 in a second, where it gave 0.1 to 2 times the measured one, and it was far too high for a ferromagnetic iodide."}, "notes": ["The couplings are from the energies of collinear orders, with the relaxed crystal held. 26 runs were made, in cells of up to 20 atoms. The k-meshes have 60 to 120 points.", "The magnons are from linear spin-wave theory without anisotropy.", "The Curie–Weiss temperature is much rougher than an ordering temperature, and can have the wrong sign where couplings compete.", "A coupling's neighbours are the number of such pairs that an atom of its first site has, on average.", "With the same couplings, quantum spins S would have mean-field and Curie–Weiss temperatures (S + 1)/S times as large as these classical ones.", "With a U the couplings and magnons may still be too strong. Classical spins order too low, which can hide that in the temperature.", "The remaining notes are on the crystal's structure and ground state.", "In our tests on oxides, the gap in r²SCAN with a U missed measured ones by 0.5 eV on average, and was about as often too wide as too narrow.", "r²SCAN+U can choose the wrong magnetic order, or give one to a crystal that really has none.", "With a U, an order of the d orbitals can distort a crystal far more than it really does."], "values": {"neel_temperature_K": 28, "mean_field_temperature_K": 45, "curie_weiss_temperature_K": -32, "model_keeps_the_order": true, "magnon_bandwidth_meV": 28, "fastest_magnon_speed_km_per_s": 8.9, "slowest_magnon_speed_km_per_s": 2.7, "mean_spins_with_what_they_induce_μB": {"Co": 1.0}, "chief_couplings": [{"pair": "Co–Co", "distance_Å": 2.8, "neighbours": 1, "spins": "opposed", "J_meV": -3.03}, {"pair": "Co–Co", "distance_Å": 2.82, "neighbours": 1, "spins": "opposed", "J_meV": -1.34}, {"pair": "Co–Co", "distance_Å": 2.89, "neighbours": 1, "spins": "opposed", "J_meV": -1.41}, {"pair": "Co–Co", "distance_Å": 4.38, "neighbours": 1, "spins": "opposed", "J_meV": 0.37}, {"pair": "Co–Co", "distance_Å": 4.87, "neighbours": 2, "spins": "parallel", "J_meV": -0.12}, {"pair": "Co–Co", "distance_Å": 4.87, "neighbours": 2, "spins": "parallel", "J_meV": -0.07}, {"pair": "Co–Co", "distance_Å": 4.95, "neighbours": 2, "spins": "parallel", "J_meV": 0.58}, {"pair": "Co–Co", "distance_Å": 5.33, "neighbours": 2, "spins": "parallel", "J_meV": 0.56}, {"pair": "Co–Co", "distance_Å": 5.33, "neighbours": 2, "spins": "parallel", "J_meV": -0.11}, {"pair": "Co–Co", "distance_Å": 5.38, "neighbours": 1, "spins": "opposed", "J_meV": 0.17}, {"pair": "Co–Co", "distance_Å": 5.42, "neighbours": 2, "spins": "parallel", "J_meV": 0.03}, {"pair": "Co–Co", "distance_Å": 5.52, "neighbours": 1, "spins": "opposed", "J_meV": -4.21}, {"pair": "Co–Co", "distance_Å": 5.56, "neighbours": 1, "spins": "opposed", "J_meV": -0.15}, {"pair": "Co–Co", "distance_Å": 5.58, "neighbours": 1, "spins": "opposed", "J_meV": -0.26}, {"pair": "Co–Co", "distance_Å": 7.11, "neighbours": 2, "spins": "parallel", "J_meV": -0.02}]}, "structure": {"cell": {"a": 4.873, "b": 4.875, "c": 5.323, "alpha": 91.77, "beta": 116, "gamma": 118.99}, "sites": [["Zn", "2i", 0.2425, 0.3686, 0.1], ["Co", "2i", 0.185, 0.8363, 0.5186], ["O", "2i", 0.0152, 0.5598, 0.7341], ["O", "2i", 0.2704, 0.2148, 0.7295], ["O", "2i", 0.3455, 0.054, 0.2748]], "relaxed_in": "r²SCAN+U (U = 2.3 eV on Co)", "starting_structure": "a calculated one from the Materials Project"}, "ground_state": {"method": "r²SCAN+U", "program": "dft", "energy_above_hull_meV_per_atom": 142, "magnetic_order": "antiferromagnetic"}, "notes_on_the_results": {"notes": ["They are fitted to E = −Σ J e·e over pairs of unit vectors, so a positive J favours parallel spins. There are 15 couplings, out to 7.1 Å, which take in those of longer bonds. The fit has no separate term for 8 bonds within that reach, the shortest at 5.72 Å, so their couplings are either missing or taken in by others. The fit misses the energies by 0.02 meV per spin, where those energies span 11 meV per spin.", "All of one atom's couplings add up to: Co +11.6 meV. In such a sum each counts as positive where it favours this order. In the model, parallel spins lie 9.9 meV per spin above this order, with the structure held.", "In the model this order is stable against every small turn, so no spiral, canting or other order lies lower.", "The remaining notes are on the crystal's structure and ground state.", "The crystal's relaxation began in space group R-3 with 10 atoms in the primitive cell, and didn't keep that symmetry."]}, "run_times": {"this_property": ["r²SCAN+U single point, 2 runs (10 atoms, 120 k-points, spin-polarised): 29 to 30 s each on 4 vCPUs (Intel Xeon).", "r²SCAN+U single point, 24 runs (20 atoms, 60 k-points, spin-polarised): 6 to 37 s each on 16 vCPUs, summing to 6.5 min.", "UppASD, classical Heisenberg Monte Carlo temperature scan with the model's ground state and spin waves (2 spins and 22 couplings per cell, supercells of some thousands of spins): 18 s on 16 vCPUs (Intel Xeon).", "Together these used 1.9 vCPU-hours."]}}